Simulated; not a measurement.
{"formula": "Zn3In2Se6", "space_group": "P3m1", "property": "band gap", "method": {"name": "HSE06, without phonons or spin–orbit coupling, but for the values that name the coupling", "program": "dft", "known_error": "In our tests on 27 semiconductors to which it gave under 1 eV, HSE06 missed the measured gap by 0.2 eV on average."}, "notes": ["The change that spin–orbit coupling makes to the gap is from HSE06 made self-consistent with it.", "In our tests on 16 gaps under 4 eV, HSE06 with the coupling was 0.2 eV narrower than measured on average, and it can be 1 eV narrower in an ionic crystal."], "structure": {"cell": {"a": 4.026, "c": 19.247}, "sites": [["Zn", "1a", 0, 0, 0], ["Zn", "1a", 0, 0, 0.425], ["Zn", "1b", "1/3", "2/3", 0.5925], ["In", "1b", "1/3", "2/3", 0.1822], ["In", "1c", "2/3", "1/3", 0.7972], ["Se", "1a", 0, 0, 0.2417], ["Se", "1a", 0, 0, 0.5571], ["Se", "1a", 0, 0, 0.8771], ["Se", "1b", "1/3", "2/3", 0.0455], ["Se", "1b", "1/3", "2/3", 0.3856], ["Se", "1b", "1/3", "2/3", 0.7243]], "relaxed_in": "r²SCAN+rVV10", "starting_structure": "a calculated one from the Alexandria database"}, "values": {"band_gap_eV": 0.4, "gap_type": "direct", "valence_top_at": "Γ", "conduction_bottom_at": "Γ", "least_direct_gap_eV": 0.4, "band_gap_with_spin_orbit_eV": 0.28, "least_direct_gap_with_spin_orbit_eV": 0.28}, "ground_state": {"method": "r²SCAN+rVV10", "program": "dft", "energy_above_hull_meV_per_atom": 66, "band_gap_eV": 0.05, "magnetic_order": "none"}, "notes_on_the_results": {"notes": ["The valence bands are as high at A, to within 0.01 eV."]}, "run_times": {"this_property": ["HSE06 single point with band energies, 4 runs (11 atoms): from 27 s (36 k-points, bands at 2 k-points) to 76 s (98 k-points, bands at 4 k-points) on 16 vCPUs (AMD EPYC), summing to 3.3 min.", "r²SCAN+SOC single point with band energies (11 atoms, 144 k-points, with a search for the band edges over many further k-points): 31 s on 16 vCPUs (AMD EPYC).", "HSE06+SOC single point with band energies, 3 runs (11 atoms, 36 k-points): from 2.6 min (bands at 2 k-points) to 3.2 min (bands at 3 k-points) on 32 vCPUs (AMD EPYC), summing to 8.9 min.", "r²SCAN single point, 2 runs (11 atoms): 9 s (36 k-points) and 29 s (441 k-points) on 4 vCPUs (AMD EPYC).", "r²SCAN single point with band energies (11 atoms, 200 k-points, bands at 115 k-points): 17 s on 16 vCPUs (AMD EPYC).", "r²SCAN single point with band energies (11 atoms, 200 k-points, bands at 13 k-points): 22 s on 4 vCPUs (AMD EPYC).", "Together these used 5.9 vCPU-hours."]}}